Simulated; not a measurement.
{"defect": "interstitial O", "place": "0.7 Å into the Si from interface 2, the lower (001) face of Si under Al₂O₃", "stack": "Al₂O₃ on Si(001)", "series": ["interstitial O in a stack of Al₂O₃ on Si(001), by its depth at interface 2, the lower (001) face of Si under Al₂O₃"], "model": "The clean cell has 255 atoms and is 10.9 × 10.9 Å in the plane. It repeats 17 Å of Si and 15 Å of amorphous Al₂O₃, with no vacuum. The cell is a periodic stack of 17 Å of Si(001), at its own r²SCAN lattice in the plane, and 15 Å of amorphous Al₂O₃, of about 3.2 g/cm³. The channel's two faces have 24 Si–O and 4 Si–H bonds, and 2 Si–Si between their own atoms. The film has just enough oxygen to close every shell. The learned potentials NEP89 and PET-MAD melted the film and cooled it over about 110 ps, with restraints that kept the faces' chosen bonds, the layers and a small dipole, and kept it from crystallising. It was chosen from several such quenches for a clean gap and a weak field in the channel, in r²SCAN. r²SCAN made and undid 12 defects in it, to let it settle, and relaxed its atoms and its period. A real interface has many local structures, and this is only one model. The disorder of so small a cell leaves a built-in field of about 0.7 V/nm in the film, in HSE06, which shifts its levels with depth.", "method": "Plane-wave PAW DFT in our DFT code, with waves that fade out about a cutoff of 510 eV and end at 561, the one k-point (¼, ¼, ¼) and 0.01 eV of Gaussian smearing. The meta-GGA r²SCAN and the screened hybrid HSE06 each relaxed all the atoms, at a fixed lattice. The learned potential PET-MAD, which knows no charge, relaxed 76 starts near this site and proposed 22 forms. Rough neutral single points, and then the relaxed states' orbitals, suggested which charges could be stable with the Fermi level between about -1.6 and 2.0 eV on HSE06's scale below. No charge past ±4 was tried, nor past ±2 in a cell that differs from the clean one only by an O atom or an added H. r²SCAN relaxed the likeliest forms, and some that were built by rule, with the charge +2, +1, 0, −1 or −2. In each charge that it held, it also relaxed any new form among the lowest two that another learned potential found from those forms and 32 or more distortions. That search had two rounds, whose starts and forms are counted together, repeats included. The second had more and other distortions, and handed up to twice as many forms to r²SCAN. HSE06 relaxed the lowest of them and further starts, with the charge +1 or 0. Each charge's lowest state was then solved again, in every functional, with a free spin and a search for lower electronic states. A charge counts only if it stays at the defect. Its periodic images are removed by this study's own solution of Komsa and Pasquarello's model, with a Gaussian charge and a fitted dipole between layers of calculated permittivity, lined up at the far atoms. As a check, HSE06 relaxed each state again in a cell of twice the area, without that search. A layer's band edges are calculated apart, in the same functional on a k-mesh, and lined up by the potential at its inner atoms. They are the bulk material's, and lack a thin layer's confinement, though a monolayer's are those of the lone sheet. A crystal's have r²SCAN's shift from spin–orbit coupling, which nothing else has, and a glass's lie in the tails of its bands. No energy has vibrations or temperature.", "known_errors": "Against 10 measured levels of dangling bonds at Si and SiC under SiO₂, HSE06 was 0.58 eV off on average (28% of the gap). That failed our check, as it did no better between like cases than predicting no change. On Si its +1/0 levels were on average 0.31 eV too low (28%), and its 0/−1 levels 0.13 eV too high (12%). On SiC those of a C adatom over a second-layer C, which may not be the measured centre, were 2.01 eV too high (62%). Against 46 measured levels of main-group defects in bulk crystals, placed in the middle of such stacks' channels, HSE06 gave a value for 43, and was 0.13 eV off on average (7% of the gap). That missed our marks, but beat predicting no change between like cases. Against 24 measured levels of transition metals placed likewise, HSE06 was 0.18 eV off on average (13% of the gap). That passed our check. Against 9 measured levels in insulators, which are less surely assigned, HSE06 gave a value for 7, and was 0.54 eV off on average (8% of the insulator's calculated gap), mostly too low. That missed our marks, but beat predicting no change between like cases. Against 36 measured valence offsets at insulators, HSE06 was 0.73 eV off on average (36% of their size), mostly too low. That missed our marks, but beat predicting no change between like cases. HSE06's isotropic hyperfine couplings were a median of 22% from 9 measured ones. That missed our marks, but beat predicting no change between like cases. This stack's HSE06 barrier for holes from Si into amorphous Al₂O₃, as a mean over its interfaces, is 0.44 eV (14%) under the median of 4 laboratories' measurements, which span 0.8 eV. This stack's HSE06 barrier for electrons from the valence edge of Si into amorphous Al₂O₃, as a mean over its interfaces, is 0.74 eV (22%) under the median of 2 laboratories' measurements. A 4×4 k-mesh moved r²SCAN's formation energies of seven defects by up to 0.03 eV (about 1%) in a stack on Si that is 12 Å wide, and a Si vacancy's by 0.18 eV (about 5%) in one of 11 Å. The search for forms had one round unless the method says two, and it can miss a lower one, above all in a glass. After one round, a harder search put some charge over 0.1 eV lower in r²SCAN in 18 of 70 random defects, by 0.55 eV on average (19% of those formation energies) and up to 1.3. After two, a third round did so in 8 of 50 others, by 0.47 eV on average (23% of those formation energies) and up to 1.0. A state with fewer than two unpaired electrons had our DFT code's light search for lower electronic states, and its standard one lowered none of 180 such states. In 139 defects, VASP's r²SCAN levels on the same structures differed by 0.02 eV on average (0.8% of the first layer's HSE06 gap).", "notes": ["None of the other charges that were tried gave HSE06 a deep level in that range. This cell can't show a shallow level."], "conventions": "Edges, levels and orbitals count from each functional's own valence edge of Si, where that layer comes nearest to the defect. A formation energy has the Fermi level there, and exchanges atoms with O₂ molecules. Atoms keep their numbers in the clean stack. The near atoms' places count from the defect's centre, with z across the layers. Each is at its periodic image nearest that, so a bond may cross the cell's edge. An IAO charge is an atom's charge in our DFT code's intrinsic atomic orbitals.", "band_edges_eV": {"HSE06": {"Si": {"valence": 0.0, "conduction": 1.13}, "amorphous Al₂O₃": {"valence": -3.43, "conduction": 2.01}}, "HISS": {"Si": {"valence": 0.0, "conduction": 1.41}, "amorphous Al₂O₃": {"valence": -3.88, "conduction": 2.63}}, "TASK": {"Si": {"valence": 0.0, "conduction": 1.0}, "amorphous Al₂O₃": {"valence": -3.11, "conduction": 3.01}}, "r²SCAN": {"Si": {"valence": 0.0, "conduction": 0.76}, "amorphous Al₂O₃": {"valence": -2.83, "conduction": 1.54}}, "G₀W₀ from HSE06, in the bulk crystal, on HSE06's scale, with no like correction to the defect's levels": {"known_error": "G₀W₀'s edges aren't shown to be better than the hybrids'. It has no vertex terms or vibrations, its gap of Si is 1.41 eV, or 26% over the 1.12 measured at room temperature, and a start from r²SCAN made seven crystals' gaps 6 to 15% narrower.", "Si": {"valence": -0.55, "conduction": 0.86}}}, "lowest held charges as the Fermi level rises through the gap of Si": {"HSE06": ["0"], "HISS": ["0"], "TASK": ["0"], "r²SCAN": ["0"]}, "charge_states": [{"charge": "0", "formation_energy_eV": {"HSE06": -3.83, "HISS": -4.16, "r²SCAN": -4.0}, "in_HSE06": {"net_spin_moment_mu_B": 0, "atoms": [{"atom": "O256", "bonds_angstrom": {"Si6": 1.608, "Si14": 1.663}, "bond_angles_degrees": [134.4], "iao_charge": -0.9}, {"atom": "Si6", "bonds_angstrom": {"O124": 1.585, "O256": 1.608, "O117": 1.72, "Si13": 2.306}, "bond_angles_degrees": [103.4, 106.1, 106.9, 109.7, 113.5, 117.3], "iao_charge": 1.43, "iao_charge_in_the_clean_stack": 1.03}, {"atom": "Si14", "bonds_angstrom": {"O256": 1.663, "Si24": 2.327, "Si3": 2.332, "Si17": 2.365}, "bond_angles_degrees": [99.5, 99.9, 105.9, 110.8, 120.4, 120.9], "iao_charge": 0.45, "iao_charge_in_the_clean_stack": -0.18}], "new_bonds_angstrom": {"Si6–O256": 1.61, "Si14–O256": 1.66}, "broken_bonds_angstrom": {"Si6–Si14": 3.02}, "largest_move_of_a_host_atom_angstrom": {"within 5 Å": 0.57, "beyond": 0.16}, "included_correction_for_periodic_images_eV": 0.0, "near_atoms_angstrom": {"O256": [0.0, 0.0, 0.0], "Si6": [-0.39, -1.46, -0.55], "Si14": [1.09, 0.57, 1.12], "O117": [1.13, -2.18, -0.9], "O124": [-1.21, -1.43, -1.9], "O121": [1.73, 1.86, -1.59], "Si3": [2.64, 1.55, -0.31], "Si24": [-0.33, 1.88, 2.42], "Si13": [-1.73, -2.53, 0.99], "O142": [1.26, -0.66, -3.1], "Si17": [2.31, -0.94, 2.47], "Al255": [1.19, 1.25, -3.11], "Al133": [-1.34, -0.56, -3.36], "O222": [-0.67, 1.05, -3.45], "Si15": [-1.76, 3.16, 1.02], "O125": [-3.11, 1.4, -1.72], "Si21": [-3.02, -0.96, 2.3]}}, "change of HSE06's formation energy in a cell of twice the area, eV": -0.13, "higher_forms_without_the_electronic_search": {"r²SCAN": [{"eV_higher": 0.2, "net_spin_moment_mu_B": 0, "new_bonds_angstrom": {"Si7–O256": 1.62, "Si15–O256": 1.65}, "broken_bonds_angstrom": {"Si7–Si15": 3.0}}, {"eV_higher": 0.76, "net_spin_moment_mu_B": 0, "new_bonds_angstrom": {"Si6–O256": 1.6, "Si13–O256": 1.64}, "broken_bonds_angstrom": {"Si6–Si13": 3.07}}, {"eV_higher": 1.99, "net_spin_moment_mu_B": 0, "new_bonds_angstrom": {"Si6–Al133": 2.45, "Si6–O256": 1.62, "Si13–O124": 1.64, "Si14–O256": 1.66}, "broken_bonds_angstrom": {"Si6–Si13": 3.13, "Si6–Si14": 3.09, "O124–Al133": 3.46}}]}}], "to_add_to_HSE06's_formation_energies_eV": {"with O from amorphous Al₂O₃ that is in equilibrium with the element Al": 5.0}, "charges_tried_and_not_held": {"HSE06": {"+1": "a hole lay in the stack's own filled states, wholly or in part"}, "r²SCAN": {"+2": "a hole lay in the stack's own filled states, wholly or in part", "+1": "a hole lay in the stack's own filled states, wholly or in part", "−1": "an electron lay in the stack's own empty states, wholly or in part"}}, "agreement_of_the_functionals": {"formation_energies_of_one_sign": "1 of 1"}, "run_times": ["r²SCAN relaxation in our DFT code (255 atoms): 63 s on 16 vCPUs (AMD EPYC).", "search of the defect's forms with the learned potential PET-MAD, 2 runs (256 atoms): 587 to 646 s each on 16 vCPUs (AMD EPYC, Intel Xeon).", "r²SCAN single point with a search for lower states in our DFT code (255 atoms): 123 s on 16 vCPUs (AMD EPYC).", "r²SCAN rough single points on the proposed forms in our DFT code, 6 runs (256 atoms): 54 to 147 s each on 16 vCPUs (AMD EPYC, AMD EPYC 9755, Intel Xeon, Intel Xeon 6975P-C, Intel Xeon Platinum 8488C).", "r²SCAN relaxation in our DFT code, 12 runs (256 atoms): 11 to 22 s each on one H100.", "relaxations with a learned potential, and not DFT, 2 runs (256 atoms): 7 to 13 s each on one shared H100.", "r²SCAN single point with a search for lower states in our DFT code (256 atoms): 11 s on one H100.", "HSE06 relaxation in our DFT code (255 atoms): 289 s on 16 vCPUs (AMD EPYC).", "HSE06 single point with a search for lower states in our DFT code (255 atoms): 433 s on 32 vCPUs (AMD EPYC).", "HSE06 relaxation in our DFT code, 3 runs (256 to 511 atoms): 16 to 34 s each on one H100.", "HSE06 single point with a search for lower states in our DFT code (256 atoms): 32 s on one H100.", "HISS single point with a search for lower states in our DFT code (256 atoms): 47 s on one H100.", "HISS single point with a search for lower states in our DFT code (255 atoms): 512 s on 32 vCPUs (AMD EPYC).", "TASK single point with a search for lower states in our DFT code (256 atoms): 11 s on one H100.", "TASK single point with a search for lower states in our DFT code (255 atoms): 87 s on 16 vCPUs (AMD EPYC).", "HSE06 relaxation in our DFT code (510 atoms): 31 s on one H200."]}